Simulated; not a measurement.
{"formula": "IrSbSe", "space_group": "P2_13", "property": "orbital make-up of the electronic states", "method": {"name": "r²SCAN, with Löwdin's projections of the states", "program": "our DFT code", "known_error": "In our tests on 61 crystals, our DFT code and VASP agreed within 0.05 eV on a centre and 1 point on a share nine times in ten, but another choice of orbitals often changes a share by 10 to 60% of itself, and typically moves a centre by 0.1 eV, or by 0.3 for an early metal's d and 0.7 for a metal's p."}, "notes": ["Our DFT code projects the states on free atoms' orbitals, made orthogonal by Löwdin's method, and our own script averages over energy, so counts and shares are approximate.", "A shell's centre is the mean energy of the middle 80% of its filled states, over all its element's atoms, and its marks are the means around their 10% and 90% points. Its count includes its share of the bonds, so a formally empty shell has one too.", "Energies are from the valence-band top, and states are counted down to −12 eV, or −17 for Sb 5s, Sb 5p and Se 4p. A shell may have gaps between its marks, so its centre is a mean and needn't be a level. Weight in a distant band can pull a mark far out, and the centre too.", "The shares of the highest filled and the lowest empty state are means over any states that are degenerate with them. Those within 0.3 eV can differ, since a flatter band nearby can outweigh that state.", "The rest of the states lies in shells that aren't named, such as most elements' outer s, or in no orbital, as between the atoms. Most metals' empty p shells aren't projected on, so their neighbours' counts and shares take in part of that weight.", "These states are calculated without spin–orbit coupling, which would split Ir 5d, Sb 5p and Se 4p.", "The remaining notes are on the crystal's structure and ground state.", "The gap in r²SCAN is typically 20 to 30% too narrow, by our tests."], "values": {"filled_shells": {"Ir 5d": {"electrons_per_atom": 8.0, "centre_eV": -2.33, "lower_mark_eV": -5.0, "upper_mark_eV": -0.8}, "Sb 5s": {"electrons_per_atom": 1.6, "centre_eV": -9.12, "lower_mark_eV": -10.9, "upper_mark_eV": -4.5}, "Sb 5p": {"electrons_per_atom": 3.0, "centre_eV": -3.24, "lower_mark_eV": -7.3, "upper_mark_eV": -0.6}, "Se 4p": {"electrons_per_atom": 4.4, "centre_eV": -3.78, "lower_mark_eV": -6.5, "upper_mark_eV": -0.7}}, "shares_within_0.3_eV_of_the_valence_band_top_percent": {"Se 4p": 35, "Sb 5p": 30, "Ir 5d": 28, "Sb 5s": 1, "the rest": 7}, "shares_within_0.3_eV_of_the_conduction_band_bottom_percent": {"Ir 5d": 46, "Sb 5p": 17, "Se 4p": 14, "Sb 5s": 10, "the rest": 12}, "shares_of_the_highest_filled_state_percent": {"Se 4p": 40, "Sb 5p": 34, "Ir 5d": 19, "the rest": 7}, "shares_of_the_lowest_empty_state_percent": {"Ir 5d": 59, "Sb 5s": 16, "Sb 5p": 6, "Se 4p": 5, "the rest": 15}}, "structure": {"cell": {"a": 6.229}, "sites": [["Ir", "4a", 0.254, 0.254, 0.254], ["Sb", "4a", 0.626, 0.626, 0.626], ["Se", "4a", 0.8703, 0.8703, 0.8703]], "relaxed_in": "r²SCAN", "starting_structure": "a calculated one from the Materials Project"}, "ground_state": {"method": "r²SCAN", "program": "our DFT code", "energy_above_hull_meV_per_atom": 0, "magnetic_order": "none"}, "run_times": {"this_property": ["Our DFT code, r²SCAN single point with density of states (12 atoms, 4×4×4 k-mesh, 9×9×9 k-mesh for the density of states): 14 s on 16 vCPUs (AMD EPYC)."]}}